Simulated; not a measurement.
{"formula": "Tl2SrPu3O12", "space_group": "C2/m", "property": "effective masses", "method": {"name": "r²SCAN without spin–orbit coupling or phonons, as the bare bands' conductivity masses, averaged over each edge's carriers at 300 K", "program": "The DFT code and BoltzTraP2 26.3.1"}, "notes": ["A carrier's mass is the harmonic mean over directions.", "The distance to the next band is the least at one k-point, among the states within 0.1 eV of the edge.", "The moments are held in their order, which a real crystal may have lost at 300 K. Another order, even of nearly the same energy, can halve or double a heavy mass.", "Values are capped at 50 mₑ. A heavier mass is only rough, and the interpolation's noise can make it far too light.", "In reality an actinide's 5f bands are much changed by spin–orbit coupling and by correlation, which are left out, so the figures for any edge that is made of them are only a rough guide.", "The remaining notes are on the crystal's structure and ground state.", "A partly filled 5f shell has several states in r²SCAN, and a calculation can end in one that is up to 0.1 eV per atom above the lowest, with another gap and another ranking of the magnetic orders. An order of the 5f electrons can distort a crystal far more here than it really does: in our tests it strained a cubic one by 3.5%.", "r²SCAN puts the filled 5f levels of plutonium too high and the empty ones too low, so the real gap may be much wider than r²SCAN's, as it was by 1.5 to 2 eV in our tests of three dioxides.", "The ground state's band edges weren't searched for again with spin–orbit coupling, so its gap with that may be too wide. The ground state's two gaps alone don't show whether spin–orbit coupling has inverted the bands.", "With spin–orbit coupling a gap in r²SCAN is usually too narrow, unless the bands are inverted, so it needn't be nearer the real one than the gap without.", "r²SCAN can choose the wrong magnetic order, or give one to a crystal that really has none."], "caution": "Some of these results are doubtful; see the notes after them.", "structure": {"cell": {"a": 11.679, "b": 8.038, "c": 7.22, "beta": 117.06}, "sites": [["Tl", "4i", 0.4007, 0, 0.625], ["Sr", "2a", 0, 0, 0], ["Pu", "2c", 0, 0, 0.5], ["Pu", "4e", 0.25, 0.25, 0], ["O", "4i", 0.135, 0, 0.4426], ["O", "4i", 0.2632, 0, 0.1026], ["O", "8j", 0.0792, 0.1872, 0.751], ["O", "8j", 0.1565, 0.2891, 0.1416]], "relaxed_in": "r²SCAN", "starting_structure": "a calculated one from the Alexandria database"}, "values": {"electron_mass_mₑ": 9.7, "electron_masses_by_direction_mₑ": {"along b": 3.7, "at 8° from a": 33, "at 8° from the normal to the ab plane": "over 50"}, "electron_density_of_states_mass_mₑ": 10, "effective_density_of_conduction_states_at_300_K_per_cm3": 8.4e+20, "distance_to_the_next_conduction_band_of_its_spin_eV": 0.0, "hole_mass_mₑ": 8.1, "hole_masses_by_direction_mₑ": {"along b": 3.8, "along c": 9.1, "normal to the bc plane": "over 50"}, "hole_density_of_states_mass_mₑ": 6.2, "effective_density_of_valence_states_at_300_K_per_cm3": 3.9e+20, "distance_to_the_next_valence_band_of_its_spin_eV": 0.23}, "ground_state": {"method": "r²SCAN", "program": "dft", "energy_above_hull_meV_per_atom": 96, "magnetic_order": "antiferromagnetic"}, "notes_on_the_results": {"notes": ["Electrons: 3.66 mₑ along b, 32.9 at 8° from a and 160 at 8° from the normal to the ab plane, with a harmonic mean of 9.68. Their density-of-states mass, with all bands and valleys, is 10.4 mₑ. At the edge's own wavevector, the next band of its spin lies 0.06 eV higher. Among the states within 0.1 eV of the edge, that vertical distance falls to zero.", "Holes: 3.84 mₑ along b, 9.09 along c and 570 normal to the bc plane, with a harmonic mean of 8.06. Their density-of-states mass, with all bands and valleys, is 6.19 mₑ. At the edge's own wavevector, the next band of its spin lies 0.41 eV lower. Among the states within 0.1 eV of the edge, that vertical distance falls to about 0.23 eV.", "The gap of these bands, 1.07 eV, is well under HSE06's, 2.53, so their edges may be other states than the real ones, or have other shapes.", "The magnetic cell is twice as large as the crystal's primitive cell. That folds the bands, so the next band can be the same one, brought from another wavevector.", "The remaining notes are on the crystal's structure and ground state.", "The crystal's relaxation began in space group R-3m with 18 atoms in the primitive cell, and didn't keep that symmetry.", "The ground state's moments on plutonium are the spins alone, without the orbital moments that spin–orbit coupling brings. The real moments on plutonium, and their order, may be quite different, or they may vanish.", "Against the structure on which the magnetic orders were first compared, the lowest one's relaxation strains the crystal by up to 1.4% and shifts atoms by up to 0.12 Å."], "on_the_method": {"known_error": "We have no test on magnets or on bands as narrow as its electrons' and holes', whose masses depend strongly on the functional, and whose real carriers often hop as small polarons."}}, "run_times": {"this_property": ["r²SCAN single point with band energies, 6 runs (36 atoms, 60 k-points, spin-polarised): from 5.1 min (bands at 156 k-points) to 18 min (bands at 160 k-points) on 16 vCPUs, summing to 71 min.", "BoltzTraP2, band interpolation and Boltzmann transport (36 atoms, 22 bands, 148 irreducible k-points): 4 s on 4 vCPUs (AMD EPYC).", "Together these used 19 vCPU-hours."]}}